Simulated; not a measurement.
{"formula": "La2Pt3Zn2", "space_group": "Cmcm", "property": "orbital make-up of the electronic states", "method": {"name": "r²SCAN, with Löwdin's projections of the states", "program": "our DFT code", "known_error": "In our tests on 61 crystals, our DFT code and VASP agreed within 0.05 eV on a centre and 1 point on a share nine times in ten, but another choice of orbitals often changes a share by 10 to 60% of itself, and typically moves a centre by 0.1 eV, or by 0.3 for an early metal's d and 0.7 for a metal's p."}, "notes": ["Our DFT code projects the states on free atoms' orbitals, made orthogonal by Löwdin's method, and our own script averages over energy, so counts and shares are approximate.", "A shell's centre is the mean energy of the middle 80% of its filled states, over all its element's atoms, and its marks are the means around their 10% and 90% points. Its count includes its share of the bonds, so a formally empty shell has one too.", "In our tests against measurement (in arXiv:1505.05245 and arXiv:2007.11150), r²SCAN put the d states of Zn and Cd 1.6 to 3.2 eV too high.", "Energies are from the Fermi level, and states are counted down to −12 eV, or −17 for La 5d and Zn 3d. A shell may have gaps between its marks, so its centre is a mean and needn't be a level. Weight in a distant band can pull a mark far out, and the centre too.", "Densities of states are of both spins, and are converged to about 5%, except beside narrow peaks and in dips. Those at the Fermi level are averaged over about 0.1 eV, so beside a steep edge they take in its tail.", "The rest of the states lies in shells that aren't named, such as most elements' outer s, or in no orbital, as between the atoms. Most metals' empty p shells aren't projected on, so their neighbours' counts and shares take in part of that weight.", "The d shell of La is wide enough to take in part of the neighbours' states, so its weight in the filled states and at the Fermi level can be too high.", "The f shell of La is empty in the free atom, so its count is mixed in from other states, and its weight in the filled states and at the Fermi level depends much on the projection.", "These states are calculated without spin–orbit coupling, which would split Pt 5d."], "values": {"filled_shells": {"La 5d": {"electrons_per_atom": 2.2, "centre_eV": -3.13, "lower_mark_eV": -5.7, "upper_mark_eV": -0.4}, "La 4f": {"electrons_per_atom": 0.2, "centre_eV": -2.38, "lower_mark_eV": -4.4, "upper_mark_eV": -0.3}, "Pt 5d": {"electrons_per_atom": 9.1, "centre_eV": -3.35, "lower_mark_eV": -4.7, "upper_mark_eV": -2.1}, "Zn 3d": {"electrons_per_atom": 10.0, "centre_eV": -7.39, "lower_mark_eV": -7.6, "upper_mark_eV": -6.9}}, "states_at_the_fermi_level_per_eV_per_atom": 0.54, "mean_states_per_eV_per_atom_in_ranges_from_the_fermi_level": {"−1.5 to 0 eV": 0.34, "−0.3 to 0 eV": 0.38, "0 to 0.3 eV": 0.6, "0 to 1.5 eV": 0.65}, "shares_at_the_fermi_level_percent": {"La 5d": 45, "Pt 5d": 15, "La 4f": 5, "the rest": 34}, "states_at_the_fermi_level_per_eV_per_atom_of_its_element": {"La 5d": 0.85, "La 4f": 0.097, "Pt 5d": 0.19, "Zn 3d": 0.008}}, "structure": {"cell": {"a": 4.13, "b": 19.007, "c": 7.491}, "sites": [["La", "4c", 0, 0.0634, 0.25], ["La", "4c", 0, 0.8474, 0.25], ["Pt", "4c", 0, 0.2257, 0.25], ["Pt", "8f", 0, 0.4334, 0.0538], ["Zn", "8f", 0, 0.3046, 0.5561]], "relaxed_in": "r²SCAN", "starting_structure": "a calculated one from the Alexandria database"}, "ground_state": {"method": "r²SCAN", "program": "our DFT code", "energy_above_hull_meV_per_atom": 0, "magnetic_order": "none"}, "notes_on_the_results": {"notes": ["Within 1.5 eV of the Fermi level the density of states, per eV and atom and averaged over about 0.1 eV, is highest (0.80) at the upper end of that range. Within 1.5 eV of the Fermi level it is lowest (0.28) at −0.75 eV."]}, "run_times": {"this_property": ["Our DFT code, r²SCAN single point with density of states (14 atoms, 405 k-points, 2,304-point k-mesh for the density of states): 84 s on 16 vCPUs (AMD EPYC)."]}}